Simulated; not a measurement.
{"property": "migration barrier of a dopant or an impurity", "host": "GaN", "host_structure": "wurtzite", "guest": "P", "defect": "interstitial P", "charge": -1, "unpaired_electrons": 0, "choice_of_charge": "A rough first look in r²SCAN tried the charges +5, +3, +1 and −1. This one was taken as the lowest of those over part of the gap. It needn't be the stable one at a given Fermi level.", "definition": "The highest point of the lowest path that was found on which the guest can travel without end in at least one direction, counted from the defect's lowest form (a form is a relaxed local minimum), at a fixed charge and spin. As for diffusion in equilibrium, the path needn't pass through that form, though a guest that starts there has to get out of it first. The guest may take a host atom's site while that atom stays beside it (within 3.3 Å for the lowest form, unless the path has a lower one, and about 4.7 Å on the way, or 0.3 Å more in the larger cell). It leaves out the energy to form the defect, and any trapping at others.", "method": "Plane-wave PAW DFT in our DFT code, on the host's r²SCAN lattice, with the supercell fixed and all atoms free. Forms were relaxed from many starts and joined by climbing-image elastic bands, in r²SCAN at 420 eV, in 96 sites with one mean-value k-point. The search then went on from its low forms and hops in 300 sites with one mean-value k-point. In all it took 255 relaxations and 217 bands in r²SCAN. r²SCAN's barrier is from single points on the deciding structures, at 520 eV with 2×2×2 k-points. HSE06's adds to each of those the change from r²SCAN to HSE06 in the 96-site cell, where both relaxed the forms and the bands. HSE06 had no search of its own. The barrier has no spin polarisation. Single points at 420 eV, with the searches' k-points, then tested the lowest form and the highest saddle against r²SCAN's triplet and, if that lay under 2.5 eV above, against a start with opposite spins. Warnings about magnetism can come from those. A charged cell has a uniform background, and no correction, which would nearly cancel in a barrier. There is no zero-point, thermal, spin–orbit or added dispersion term.", "known_errors": "Against measured barriers of interstitials, r²SCAN missed 13 in covalent semiconductors, mostly silicon, by 0.11 eV on average (at worst 0.75 too low); 5 of H, Li and He in TiO₂, SnO₂ and In₂O₃ by 0.42 eV on average (at worst 1.15 too low); and 10 loosely measured ones, most in nitrides, by 0.43 eV on average (at worst 1.15 too low). HSE06 did about as well. None was of a halogen or in HfO₂, ZrO₂ or Al₂O₃, and a measured barrier can include trapping or be along a harder direction. The search can miss a lower form or path. A second one, with other random starts and twice the effort, moved 3 of 97 barriers by over 0.1 eV. VASP, on the same structures, came within 0.02 eV of 18 r²SCAN barriers of closed-shell defects in hosts with a gap, on average, and 0.11 at worst.", "doubts": ["Some of these results are doubtful; see the notes after them."], "migration_barrier_eV": {"r2SCAN": 1.4, "HSE06": 1.66}, "r2SCAN_barrier_is_for_travel": "within the (0 0 1) plane", "directions": {"about": "These are r²SCAN's as relaxed, and those by extent count from form A. Directions and planes are in the conventional cell, and stand for their equivalents, which together may span more dimensions than one path does. All but the lowest had a lighter search, and so are upper bounds.", "r2SCAN_barriers_by_extent_of_travel_eV": {"within the (0 0 1) plane": 1.38, "in all three dimensions": 1.64}}, "path": {"about": "Structures and energies here are r²SCAN's as relaxed, before the final single points, and energies count from form A. A letter stands for all of a form's copies by symmetry, and a hop may be taken either way. Up to five of the lowest forms are listed, with those on the path. Other atoms than those named may lie well off their sites.", "forms": {"A": {"r2SCAN_energy_eV": 0.0, "is": "P on a site of N, with a displaced N atom 3.3 Å from it. Nearest to the guest are 4 Ga at 2.20 to 2.21 Å."}, "B": {"r2SCAN_energy_eV": 0.01, "is": "P on a site of N, with a displaced N atom 3.3 Å from it. Nearest to the guest are 4 Ga at 2.20 to 2.21 Å."}, "C": {"r2SCAN_energy_eV": 0.07, "is": "P 0.5 Å from a site of N, with a displaced N atom 1.7 Å from it. Nearest to the guest are 1 N at 1.68 Å."}, "D": {"r2SCAN_energy_eV": 0.27, "is": "P on a site of N, with a displaced N atom 3.3 Å from it. Nearest to the guest are 4 Ga at 2.20 Å."}, "E": {"r2SCAN_energy_eV": 0.32, "is": "P on a site of N, with a displaced N atom 1.6 Å from it. Nearest to the guest are 1 N at 1.65 Å."}, "F": {"r2SCAN_energy_eV": 0.42, "is": "P 0.8 Å from a site of N, with a displaced N atom 1.6 Å from it. Nearest to the guest are 1 N at 1.65 Å."}}, "hops": [{"hop": 1, "between": ["C", "C"], "largest_moves": "N by 1.4 Å and P by 0.7 Å", "r2SCAN_energies_along_it_eV": [0.07, 0.08, 0.41, 0.2, 0.06]}, {"hop": 2, "between": ["C", "F"], "largest_moves": "P by 2.1 Å and N by 1.1 Å", "r2SCAN_energies_along_it_eV": [0.07, 0.6, 0.57, 0.8, 1.38, 0.71, 0.42], "is_the_highest": true}, {"hop": 3, "between": ["F", "F"], "largest_moves": "N by 0.6 Å", "r2SCAN_energies_along_it_eV": [0.42, 0.42, 0.43, 0.43, 0.42]}], "a_sequence_of_hops_that_repeats": [1, 2, 3, 2], "at_the_highest_saddle": "Nearest to the guest are 2 N at 2.04 to 2.05 Å, 1 Ga at 2.07 Å and 4 Ga at 2.40 to 2.49 Å.", "r2SCAN_top_of_the_lowest_path_found_that_passes_through_A_as_relaxed_eV": 1.59}, "r2SCAN_as_relaxed_by_sites_in_the_supercell_eV": {"96": 1.53, "300": 1.38, "96, for the larger cell's form and saddle": 1.55}, "structures": {"about": "The cells are the host's r²SCAN ones. The atoms are those within 4.5 Å of the guest, in Å from it, as r²SCAN relaxed them. The saddle needn't lie beside the lowest form.", "space_group": "P6_3mc (186)", "conventional_cell_ang": [[3.183, 0.0, 0.0], [-1.591, 2.757, 0.0], [0.0, 0.0, 5.183]], "supercell_ang": [[0.0, 0.0, 15.55], [15.915, 0.0, 0.0], [-7.957, 13.783, 0.0]], "lowest_form": ["P 0.00 0.00 0.00", "Ga -0.02 -2.06 0.79", "Ga -1.79 1.01 0.79", "Ga 1.82 1.05 0.68", "Ga -0.28 -0.16 -2.19", "N 2.04 1.18 -2.09", "Ga 0.00 0.00 3.24", "N 1.61 -2.83 0.08", "N -1.65 2.81 0.08", "N 1.62 0.94 2.67", "N 1.11 0.63 -3.01", "N -3.29 -0.01 0.08", "N -1.66 -2.84 0.08", "N -0.11 -2.03 -2.62", "N -0.02 -1.89 2.72", "N -1.82 0.92 -2.62", "N -1.65 0.93 2.72", "N 1.63 2.92 0.19", "N 3.34 -0.04 0.19", "Ga 1.55 -2.74 -1.89", "Ga -1.60 2.71 -1.89", "Ga 3.18 -1.87 0.75", "Ga -0.03 3.68 0.75", "Ga -3.21 -1.85 0.72", "Ga -3.29 -0.02 -1.88", "Ga -1.67 -2.84 -1.88", "Ga 1.66 2.92 -1.77", "Ga 3.36 -0.02 -1.77", "N 3.17 -1.83 -2.49", "N 0.00 3.66 -2.49"], "highest_saddle": ["P 0.00 0.00 0.00", "N -0.95 1.81 -0.03", "N 1.09 -1.73 -0.03", "Ga 1.52 0.87 1.09", "Ga -2.21 0.55 0.77", "Ga -0.62 -2.19 0.77", "Ga -0.54 1.52 -1.90", "Ga 1.04 -1.23 -1.89", "N -2.33 -1.35 0.11", "N 1.13 0.65 -2.58", "Ga -2.13 -1.23 -1.82", "N 1.20 0.69 2.92", "N 2.90 1.67 0.12", "N -2.15 0.59 -2.52", "N -0.56 -2.16 -2.52", "N -2.12 0.61 2.72", "N -0.53 -2.15 2.72", "Ga -0.57 3.43 0.76", "Ga 2.69 -2.22 0.76", "Ga 2.67 1.54 -1.84", "Ga -0.52 1.54 3.34", "Ga 1.07 -1.23 3.35", "N -3.80 1.51 0.13", "N -0.59 -4.05 0.13", "Ga -2.13 -1.23 3.34", "N -0.51 3.39 -2.52", "N 2.68 -2.14 -2.51", "N -0.51 3.38 2.72", "N 2.68 -2.14 2.72", "Ga -3.70 1.52 -1.82", "Ga -0.53 -3.97 -1.82", "N 1.08 4.29 0.13", "N 4.26 -1.21 0.13", "Ga 2.73 3.48 0.78", "Ga 4.38 0.62 0.78"]}, "notes_on_the_results": {"doubts": ["In r²SCAN a form with the displaced host atom further from the guest, or the host further rearranged, lies up to 0.5 eV below the lowest compact form. It isn't the zero here, so the barrier may be too low by that much, or the defect may break up before it travels."]}, "warnings_in_any_run_including_those_set_aside": {"cutoff_below_recommended": "The cutoff of 420 eV is below the recommended 500 eV.", "neb_end_point": "The last end point has a residual force of 0.0584 eV/Å, so the barrier from this end point is underestimated.", "lost_moment": "An atom or the cell lost its initial magnetic moment."}, "run_times": ["a first look at one charge, with several r²SCAN relaxations side by side, in our DFT code (97 atoms): 395 s on 16 vCPUs (AMD EPYC).", "a stretch of the search, which is many r²SCAN relaxations and elastic bands, in our DFT code, 11 runs (97 to 301 atoms): 374 to 7,706 s each on 16 vCPUs (AMD EPYC).", "r²SCAN single point, in our DFT code, 2 runs (97 atoms): 18 to 19 s each on 16 vCPUs (AMD EPYC).", "r²SCAN single point, at the higher cutoff and on the finer mesh, in our DFT code, 4 runs (301 atoms): 425 to 509 s each on 16 vCPUs (AMD EPYC).", "relaxations in r²SCAN and then in HSE06, in our DFT code, 3 runs (97 atoms): 98 to 130 s each on 16 vCPUs (AMD EPYC).", "elastic bands in r²SCAN and then in HSE06, with their ends' relaxations, in our DFT code (97 atoms): 951 s on 16 vCPUs (AMD EPYC).", "HSE06 single point, in our DFT code (97 atoms): 72 s on 16 vCPUs (AMD EPYC).", "r²SCAN single points that test a closed shell against spin-polarised states, in our DFT code (301 atoms): 879 s on 16 vCPUs (AMD EPYC).", "r²SCAN and HSE06 single points that test a closed shell against spin-polarised states, in our DFT code, 2 runs (97 atoms): 345 to 419 s each on 16 vCPUs (AMD EPYC)."]}